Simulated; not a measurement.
{"formula": "CaHfTi2O7", "space_group": "P-1", "property": "point defect", "of": {"defect": "La on Ca's site", "site": ["Ca", "2i", 0.2527, 0.4995, 0.4998]}, "method": {"name": "HSE06 supercell at one k-point, with the atoms held where r²SCAN left them after a search in PBEsol, and corrected for its size", "program": "VASP 6.6.1, with our DFT code for the band gap and the permittivities, and pydefect 0.10.1 for the correction"}, "notes": ["Charges from +1 to −1 were calculated, in a supercell of 132 atoms whose images lie 12.4 Å apart. There, at one mean-value k-point, away from Γ, VASP relaxed eleven defect structures with PBEsol, and then, with r²SCAN, the best at each charge that the defect held. A relaxation stops, often at its first step in the second functional, once it is predicted to gain under 4 meV more in the first or 8 meV in the second, and that gain is counted. One that runs out of steps may have up to 50 meV left. The size correction (after Kumagai and Oba) uses a static permittivity of 37 to 56 by axis. Of two sites it is on the one that is lowest at a charge of +1, by 0.06 eV in PBEsol. Its other charges were started only there, and on another site its levels may differ.", "Only the nearest neighbours are listed, so longer bonds may be left out.", "In such a compound of Ti, HSE06's gap may be too wide as well as too narrow, and the levels' depths err with it.", "The remaining notes are on the crystal's structure and ground state.", "In a wide-gap oxide of Ti, V, Nb, Ta, Mo or W, the gap in r²SCAN is typically 0 to 15% below the measured edge of absorption, by our tests."], "caution": "Some of these results are doubtful; see the notes after them.", "values": {"host_band_gap_eV": 4.63, "stable_charges": null, "transition_levels": [{"charges": "+1/0", "above_valence_band_eV": null, "below_conduction_band_eV": null}]}, "structure": {"cell": {"a": 7.188, "b": 7.216, "c": 11.335, "alpha": 81.03, "beta": 80.87, "gamma": 60.64}, "sites": [["Ca", "2i", 0.0002, 0.2451, 0.0095], ["Ca", "2i", 0.2527, 0.4995, 0.4998], ["Hf", "2i", 0.2544, 0.9989, 0.4756], ["Hf", "2i", 0.4993, 0.7551, 0.9739], ["Ti", "2i", 0.0838, 0.4774, 0.2531], ["Ti", "2i", 0.1272, 0.8768, 0.2454], ["Ti", "2i", 0.3589, 0.6341, 0.7475], ["Ti", "2i", 0.374, 0.1287, 0.7515], ["O", "2i", 0.0381, 0.882, 0.4178], ["O", "2i", 0.0666, 0.2226, 0.7858], ["O", "2i", 0.0775, 0.838, 0.7825], ["O", "2i", 0.1111, 0.3256, 0.4015], ["O", "2i", 0.1655, 0.3927, 0.1032], ["O", "2i", 0.2111, 0.8764, 0.0706], ["O", "2i", 0.2444, 0.4458, 0.7219], ["O", "2i", 0.2991, 0.5553, 0.2784], ["O", "2i", 0.3397, 0.9248, 0.2933], ["O", "2i", 0.3774, 0.1166, 0.5823], ["O", "2i", 0.3798, 0.705, 0.5734], ["O", "2i", 0.3808, 0.1247, 0.9207], ["O", "2i", 0.3841, 0.5344, 0.9163], ["O", "2i", 0.4438, 0.8353, 0.792]], "relaxed_in": "r²SCAN", "starting_structure": "a guess, made by putting other elements into another crystal's structure, and relaxing or resizing it with learned potentials"}, "ground_state": {"method": "r²SCAN", "program": "our DFT code", "energy_above_hull_meV_per_atom": 0, "magnetic_order": "none"}, "notes_on_the_results": {"notes": ["VASP then ran HSE06 on two of the defect's structures and on the perfect cell, with the atoms held. Those are the states that were stable in r²SCAN or might become so, with any other spin that lay lowest in PBEsol but that neither of the two could hold, and the hybrid hasn't tested any other charge. The valence-band top is the perfect cell's highest level, moved by r²SCAN's step from its k-point to the true top, and the gap of 4.6 eV is HSE06's by our DFT code. These values leave out spin–orbit coupling, which hardly changes the ground state's gap.", "The study in r²SCAN has these doubts. An electron traps itself beside it by 0.67 eV, and in the perfect crystal by 0.59 eV, so the defect hardly binds it, and the energy and levels at a charge of 0 aren't counted. The hybrid ran only on its structures, so a level beside a charge of 0 isn't settled here either.", "As the Fermi level rises through the gap, the defect's charge seems to go from +1 to 0. (+1/0) isn't settled, and came out 3.90 eV above the valence-band top and 0.73 eV below the conduction-band bottom. No negative state was found to be stable in the gap (but no starting structure put a second electron into the first one's distortion).", "Counting from the valence-band top, the study from r²SCAN's energies, in the same gap, has (+1/0) at 3.96 eV. That study's energy at a charge of 0 isn't plain r²SCAN's, whose self-interaction tends to spread a carrier. The trapped electron's energy is taken from its orbital, as calculated in the same structure without that carrier. Not all of that study's levels are settled.", "At a charge of +1, it has 8 O at 2.42 to 2.52 Å, where Ca had 8 O at 2.39 to 2.52 Å. At a charge of 0, with one unpaired electron and 80% of the atoms' spin on one Ti, it has 8 O at 2.41 to 2.51 Å, where Ca had 8 O at 2.39 to 2.52 Å.", "At a charge of 0, HSE06 leaves a force of 0.8 eV/Å, net of any in the perfect cell, on an atom, so that state might gain up to some tenths of an eV by relaxing. With self-interaction taken out, the study in r²SCAN traps an electron 0.67 eV from the conduction-band bottom, at a charge of 0. Methods can differ by half an eV or more on such a carrier, even on one structure.", "Where La has a partly filled d or f shell, its levels are less sure, since its structures and spins come from semilocal functionals, and a hybrid too can misplace such a shell. At a charge of −1 the extra electrons spread widely from each of the search's usual starting structures that settled in PBEsol, whose conduction band lies too low. So four distorted starting structures were relaxed again at a k-point where that band lies 0.08 eV higher. None gave a settled structure with those electrons localised in the gap. A DX centre isn't ruled out."], "on_the_method": {"known_error": "Twenty donors' levels were 0.13 eV from measured ones on average, but the eight deeper than 0.1 eV were 0.3 off and the worst 1.2."}}, "run_times": {"this_property": ["Our DFT code, r²SCAN single point (44 atoms, 24 k-points): 7 s on 16 vCPUs (AMD EPYC).", "Our DFT code, HSE06 single point with band energies (44 atoms, 12 k-points, bands at 5 k-points): 4.2 min on 16 vCPUs (AMD EPYC).", "Our DFT code, r²SCAN single point with band energies (44 atoms, 48 k-points, bands at 4 k-points): 13 s on 16 vCPUs (AMD EPYC).", "Our DFT code, r²SCAN DFPT Γ-point phonons, permittivity and Born charges with their ground state (44 atoms, 24 k-points, further k-points of its own for the field's response): 12 min on 16 vCPUs (Intel Xeon).", "pydefect, finite-size charge corrections, 19 runs: 1 to 4 s each on 4 vCPUs, summing to 43 s.", "Its runs, timed or not, include those on the perfect crystal, and the semilocal search for the defect's structures."]}}